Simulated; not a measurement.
{"solid": "Rh4Al13", "about": "A crystal that was tested as a rival to conductors in their atomic layer deposition. It may be unstable, or no solid at these temperatures. It was relaxed from a database's structure, with no shaking. No other forms were searched, so this needn't be the lowest or the usual one.", "method": "Plane-wave PAW DFT, with no Hubbard U or spin–orbit coupling. rev-vdW-DF2 made the structures, and the other functionals are single points on those. Each energy had a search for lower electronic states, and is extrapolated to no smearing. optB88-vdW is close kin to rev-vdW-DF2, so their agreement shows little, and RPBE has no dispersion, which leaves layered and molecular crystals strained or unbound. Every functional's thermal terms come from rev-vdW-DF2's harmonic phonons (by phonopy), at a fixed volume, with no electronic, magnetic or configurational entropy. Melting, sublimation and other changes of phase are ignored.", "lab_check": "Against 26 measured enthalpies of formation of silicides and aluminides, the mean absolute error was 0.032 eV an atom (5.9% of the mean size) in rev-vdW-DF2, 0.046 (8.6%) in r²SCAN+rVV10, 0.049 (9.1%) in optB88-vdW and 0.026 (4.8%) in RPBE. In rev-vdW-DF2, 226 differences between them of over 0.1 eV an atom (0.29 on average) were 15% off, and 100% had the right sign. So rev-vdW-DF2 met our pass mark (0.07 eV an atom and 15%, with differences under 50% off and 85% right in sign). Other solids weren't checked.", "formation_in_eV_an_atom": {"from": "solid Rh and solid Al", "static_energy": {"rev-vdW-DF2": -0.601, "r²SCAN+rVV10": -0.638, "optB88-vdW": -0.621, "RPBE": -0.598}, "agreement_on_that": "The methods agree on the sign, and range over 0.04 eV an atom, or 7% of their mean.", "enthalpy_at_298_K": {"rev-vdW-DF2": -0.599, "r²SCAN+rVV10": -0.636, "optB88-vdW": -0.618, "RPBE": -0.595}, "free_energy_at_200_°C": {"rev-vdW-DF2": -0.593, "r²SCAN+rVV10": -0.63, "optB88-vdW": -0.613, "RPBE": -0.59}, "free_energy_at_300_°C": {"rev-vdW-DF2": -0.592, "r²SCAN+rVV10": -0.629, "optB88-vdW": -0.611, "RPBE": -0.588}, "free_energy_at_400_°C": {"rev-vdW-DF2": -0.591, "r²SCAN+rVV10": -0.627, "optB88-vdW": -0.61, "RPBE": -0.587}}, "in_rev-vdW-DF2": {"space_group": "C2/m (12)", "volume_in_Å³_an_atom": 15.66, "shortest_distances_in_Å": {"Al–Al": 2.57, "Al–Rh": 2.37, "Rh–Rh": 3.015}, "structure": {"cell": {"a_Å": 8.869, "b_Å": 8.869, "c_Å": 12.772, "alpha": 105.735, "beta": 105.735, "gamma": 56.706}, "fractional_positions": "Al 0.9319 0.9319 0.8247; Al 0.0681 0.0681 0.1753; Al 0.6636 0.6636 0.6984; Al 0.3364 0.3364 0.3016; Al 0.7598 0.7598 0.4925; Al 0.2402 0.2402 0.5075; Al 0.9218 0.9218 0.4173; Al 0.0782 0.0782 0.5827; Al 0.7538 0.7538 0.0130; Al 0.2462 0.2462 0.9870; Al 0.5213 0.5213 0.1699; Al 0.4787 0.4787 0.8301; Al 0.5000 0.5000 0.5000; Al 0.7046 0.7046 0.2331; Al 0.2954 0.2954 0.7669; Al 0.9077 0.9077 0.2114; Al 0.0923 0.0923 0.7886; Al 0.5930 0.0389 0.8857; Al 0.0389 0.5930 0.8857; Al 0.4070 0.9611 0.1143; Al 0.9611 0.4070 0.1143; Al 0.4122 0.8452 0.8895; Al 0.8452 0.4122 0.8895; Al 0.5878 0.1548 0.1105; Al 0.1548 0.5878 0.1105; Al 0.5995 0.0445 0.6707; Al 0.0445 0.5995 0.6707; Al 0.4005 0.9555 0.3293; Al 0.9555 0.4005 0.3293; Al 0.2776 0.7376 0.6752; Al 0.7376 0.2776 0.6752; Al 0.7224 0.2624 0.3248; Al 0.2624 0.7224 0.3248; Al 0.4104 0.8620 0.5183; Al 0.8620 0.4104 0.5183; Al 0.5896 0.1380 0.4817; Al 0.1380 0.5896 0.4817; Al 0.7493 0.2507 0.0000; Al 0.2507 0.7493 0.0000; Rh 0.9177 0.9177 0.6164; Rh 0.0823 0.0823 0.3836; Rh 0.6036 0.6036 0.3748; Rh 0.3964 0.3964 0.6252; Rh 0.9084 0.9084 0.0164; Rh 0.0916 0.0916 0.9836; Rh 0.6025 0.6025 0.0212; Rh 0.3975 0.3975 0.9788; Rh 0.3974 0.9557 0.7207; Rh 0.9557 0.3974 0.7207; Rh 0.6026 0.0443 0.2793; Rh 0.0443 0.6026 0.2793"}, "phonons": {"atoms_in_the_supercell": 51, "highest_in_cm⁻¹_with_no_LO–TO_splitting": 446, "zero_point_energy_in_eV_an_atom": 0.041, "entropy_at_298_K_in_J/K_a_mole_of_formula_units": 470.7}}, "run_times": ["rev-vdW-DF2 relaxation of a crystal (51 atoms): 34 s on 16 vCPUs (AMD EPYC).", "rev-vdW-DF2 single point, with a search for lower electronic states (51 atoms): 81 s on 16 vCPUs (AMD EPYC).", "r²SCAN+rVV10 single point, with a search for lower electronic states (51 atoms): 149 s on 16 vCPUs (AMD EPYC).", "optB88-vdW single point, with a search for lower electronic states (51 atoms): 66 s on 16 vCPUs (AMD EPYC).", "RPBE single point, with a search for lower electronic states (51 atoms): 69 s on 16 vCPUs (AMD EPYC).", "rev-vdW-DF2 forces for phonopy's finite displacements, in the DFT code (51 atoms): 517 s on 16 vCPUs (AMD EPYC)."]}